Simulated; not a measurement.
{"series": "Al(CH3)2F* → Al(CH3)F* + CH3*, on the clean faces of conductors", "what_changes": "the face", "about": "These values are gathered from the members' own records, and the series may have further members that aren't given here. A pair of members is compared in the methods that have both. The methods disagree on it if two put it in opposite orders, each by more than any stated margin, and it's otherwise too close to tell if one is within that margin. Signs are counted likewise. A percentage is null where the mean size is within the margin. Agreement between methods doesn't show that they're right.", "quantities": [{"quantity": "the reaction's energy, in eV", "methods_and_checks": ["Plane-wave PAW DFT. rev-vdW-DF2 made the structures and vibrations, from starts that learned potentials proposed, and r²SCAN+rVV10, optB88-vdW and RPBE are single points on those structures. optB88-vdW is close kin to rev-vdW-DF2, so their agreement shows little, and RPBE has no dispersion, so it binds large fragments too weakly. A star marks what is adsorbed. Each fragment is alone in its cell on a clean face, where a film that grows is crowded and rough. Energies are electronic, with no zero-point energy unless they say so. Against 9 binding energies of H, O and small molecules on Ru, Rh and Ir, derived from measurements, the mean absolute error was 0.33 eV (29% of the mean size) in rev-vdW-DF2, 0.49 (43%) in r²SCAN+rVV10, 0.33 (29%) in optB88-vdW and 0.29 (25%) in RPBE. In rev-vdW-DF2, all of them were too strong. RPBE's error is mostly that of NH₃ and two alkanes, which it binds too weakly or not at all. In rev-vdW-DF2, 7 differences between them of over 0.2 eV (0.61 on average) were 25% off, and 100% had the right sign. So rev-vdW-DF2 missed our pass mark (0.2 eV and 25%, with differences under 50% off and 85% right in sign). Trends between faces are barely tested. No measured case had a halogen, a precursor or a large ligand, or was on Mo or a compound. In all 26 whole reactions that were checked against tabulated enthalpies (of metal halides, carbonyls and RuO₄), all four methods put the way from the gaseous precursor to the film too far uphill, by a mean 1.6 to 1.9 eV a molecule (47% to 57% of the mean size). Their spread doesn't show this error, and how it's shared among the steps is unknown."], "members": [{"member": "Al₃Ta(110)", "rev-vdW-DF2": 0.26, "r²SCAN+rVV10": 0.4, "optB88-vdW": 0.25, "RPBE": 0.12}, {"member": "Al₃Ti(110)", "rev-vdW-DF2": 0.02, "r²SCAN+rVV10": 0.09, "optB88-vdW": 0.0, "RPBE": -0.11}, {"member": "CoAl(110)", "rev-vdW-DF2": -0.82, "r²SCAN+rVV10": -1.01, "optB88-vdW": -0.62, "RPBE": -0.6}, {"member": "D0₂₃-ZrAl₃(110)", "rev-vdW-DF2": -0.02, "r²SCAN+rVV10": 0.1, "optB88-vdW": -0.03, "RPBE": -0.15}, {"member": "IrAl(110)", "rev-vdW-DF2": -0.2, "r²SCAN+rVV10": -0.13, "optB88-vdW": -0.22, "RPBE": -0.3}, {"member": "Mo(110)", "note": "Al(CH3)2F* has a pose 0.16 eV lower in rev-vdW-DF2 that counts as broken, though its Al–C distance is only 2.73 Å, so its energy depends on where a bond is taken to end.", "rev-vdW-DF2": -0.46, "r²SCAN+rVV10": -0.47, "optB88-vdW": -0.37, "RPBE": -0.38}, {"member": "Mo(111)", "rev-vdW-DF2": 0.13, "r²SCAN+rVV10": 0.13, "optB88-vdW": 0.15, "RPBE": 0.18}, {"member": "Mo(321)", "rev-vdW-DF2": -0.64, "r²SCAN+rVV10": -0.65, "optB88-vdW": -0.59, "RPBE": -0.78}, {"member": "NiAl(100)", "rev-vdW-DF2": -0.49, "r²SCAN+rVV10": -0.43, "optB88-vdW": -0.53, "RPBE": -0.64}, {"member": "NiAl(110)", "rev-vdW-DF2": 0.06, "r²SCAN+rVV10": -0.14, "optB88-vdW": 0.22, "RPBE": 0.22}, {"member": "Ni₂Al₃(10-11)", "rev-vdW-DF2": -0.22, "r²SCAN+rVV10": -0.3, "optB88-vdW": -0.17, "RPBE": -0.23}, {"member": "Pt(111)", "note": "Al(CH3)F* is 0.49 eV higher in rev-vdW-DF2 in the lowest pose found with no bond past the usual limit.", "rev-vdW-DF2": -0.47, "r²SCAN+rVV10": -0.43, "optB88-vdW": -0.5, "RPBE": -0.56}, {"member": "Rh(111)", "rev-vdW-DF2": -0.21, "r²SCAN+rVV10": -0.19, "optB88-vdW": -0.12, "RPBE": -0.1}, {"member": "Rh(211)", "rev-vdW-DF2": -0.31, "r²SCAN+rVV10": -0.34, "optB88-vdW": -0.27, "RPBE": -0.13}, {"member": "RhAl(110)", "rev-vdW-DF2": -0.13, "r²SCAN+rVV10": -0.15, "optB88-vdW": -0.09, "RPBE": -0.13}, {"member": "RuAl(100)", "rev-vdW-DF2": 0.5, "r²SCAN+rVV10": 0.73, "optB88-vdW": 0.43, "RPBE": 0.32}, {"member": "RuAl(110)", "rev-vdW-DF2": -0.15, "r²SCAN+rVV10": -0.27, "optB88-vdW": 0.0, "RPBE": -0.04}, {"member": "W(110)", "note": "Al(CH3)2F* is 0.14 eV higher in rev-vdW-DF2 in the lowest pose found with no bond past the usual limit.", "rev-vdW-DF2": -0.38, "r²SCAN+rVV10": -0.43, "optB88-vdW": -0.45, "RPBE": -0.58}, {"member": "γ-TiAl(110)", "rev-vdW-DF2": 0.03, "r²SCAN+rVV10": 0.12, "optB88-vdW": 0.01, "RPBE": -0.09}], "agreement": {"margin": 0.05, "all methods but RPBE": {"on_each_member's_sign": {"agree": 14, "disagree": 1, "too_close_to_tell": 4}, "on_each_pair's_order": {"agree": 136, "disagree": 9, "too_close_to_tell": 26}}, "all methods": {"on_each_member's_sign": {"agree": 14, "disagree": 4, "too_close_to_tell": 1}, "on_each_pair's_order": {"agree": 121, "disagree": 17, "too_close_to_tell": 33}}, "r²SCAN+rVV10 against rev-vdW-DF2": {"on_each_member's_sign": {"agree": 15, "disagree": 1, "too_close_to_tell": 3}, "on_each_pair's_order": {"agree": 143, "disagree": 2, "too_close_to_tell": 26}, "mean_difference": 0.00684, "mean_absolute_difference_as_percent_of_the_mean_size": 28.2, "mean_absolute_difference_in_changes_between_members_as_percent_of_their_mean_size": 33.3}, "optB88-vdW against rev-vdW-DF2": {"on_each_member's_sign": {"agree": 15, "disagree": 0, "too_close_to_tell": 4}, "on_each_pair's_order": {"agree": 148, "disagree": 2, "too_close_to_tell": 21}, "mean_difference": 0.0316, "mean_absolute_difference_as_percent_of_the_mean_size": 21.5, "mean_absolute_difference_in_changes_between_members_as_percent_of_their_mean_size": 23.6}, "RPBE against rev-vdW-DF2": {"on_each_member's_sign": {"agree": 15, "disagree": 0, "too_close_to_tell": 4}, "on_each_pair's_order": {"agree": 132, "disagree": 8, "too_close_to_tell": 31}, "mean_difference": -0.0253, "mean_absolute_difference_as_percent_of_the_mean_size": 41.8, "mean_absolute_difference_in_changes_between_members_as_percent_of_their_mean_size": 41.8}}}, {"quantity": "the barrier, as the rise from the reactants to the highest of them, the top and the products, in eV", "methods_and_checks": ["Plane-wave PAW DFT. rev-vdW-DF2 made the structures and vibrations, from starts that learned potentials proposed, and r²SCAN+rVV10, optB88-vdW and RPBE are single points on those structures. optB88-vdW is close kin to rev-vdW-DF2, so their agreement shows little, and RPBE has no dispersion, so it binds large fragments too weakly. A star marks what is adsorbed. Each fragment is alone in its cell on a clean face, where a film that grows is crowded and rough. Energies are electronic, with no zero-point energy unless they say so. Against 15 barriers of small molecules on Ru, Rh, Ir and NiAl, derived from measurements (three are those of functionals that match molecular beams, one of them RPBE), the mean absolute error was 0.41 eV (46% of the mean size) in rev-vdW-DF2, 0.50 (55%) in r²SCAN+rVV10, 0.35 (39%) in optB88-vdW and 0.16 (18%) in RPBE. On average rev-vdW-DF2 put the 7 from the gas 0.56 eV (77%) too low, the 5 splittings on the surface 0.29 eV (31%) too low and the 3 recombinations 0.28 eV (22%) too high. In rev-vdW-DF2, 29 differences between them of over 0.2 eV (0.87 on average) were 58% off, and 86% had the right sign. So rev-vdW-DF2 missed our pass mark (0.2 eV and 25%, with differences under 50% off and 85% right in sign). RPBE met it. Trends between faces are barely tested. No measured case had a halogen, a precursor or a large ligand, or was on Mo or a silicide. In all 26 whole reactions that were checked against tabulated enthalpies (of metal halides, carbonyls and RuO₄), all four methods put the way from the gaseous precursor to the film too far uphill, by a mean 1.6 to 1.9 eV a molecule (47% to 57% of the mean size). Their spread doesn't show this error, and how it's shared among the steps is unknown."]}]}